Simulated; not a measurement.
{"formula": "YCu3As2", "space_group": "P-3m1", "property": "relaxed structure and formation energy", "method": {"name": "r²SCAN", "program": "dft", "known_error": "On compounds other than oxides and halides in our tests, it missed measured formation enthalpies by 0.06 eV per atom and volumes by 1.6% on average. Its competing phases and elements may have used any of our builds. Put on one zero, their energies agreed within 0.13 meV per atom in nine of ten, but about one magnetic run in fifty ended in another state."}, "notes": ["A learned potential took the relaxation's first steps, and DFT finished it. No distortion of lower symmetry was looked for, except any that an order of spins or orbitals brings, so the crystal may be unstable against one.", "The hull is built from a list of measured and predicted phases of these elements, in the same method. Most of those were relaxed by a learned potential and then loosely by DFT, which in a few left the potential's cell as it was.", "In our tests the cohesive energies of 22 transition metals missed by 0.4 eV per atom on average, and a compound carries its elements' errors in proportion.", "The states at the Fermi level are averaged over about 0.1 eV.", "A label such as Cu1 counts that element's sites, in the structure's order.", "The formation energy is relative to hcp Y (ferromagnetic in r²SCAN, unlike the real metal; the moments lower that metal by about 40 meV per Y atom), fcc Cu and black As (not its usual form).", "Our list of phases has no other structure of this formula, so none was compared."], "values": {"formation_energy_eV_per_atom": -0.557, "energy_above_hull_meV_per_atom": 65, "cohesive_energy_eV_per_atom": 4.15, "band_gap_eV": 0.0, "states_at_fermi_level_per_eV_per_atom": 0.04, "unenhanced_sommerfeld_coefficient_mJ_per_K2_per_mol_of_atoms": 0.1, "density_g_per_cm3": 7.33, "volume_Å3_per_atom": 16.21, "magnetic_order": "none", "dimensions_of_bonding": 3, "is_polar": false, "nearest_neighbours_Å": {"Cu–As": 2.46, "Cu–Cu": 2.55, "Y–As": 2.91}, "neighbours": {"Y": "6 As at 2.91 Å and 8 Cu at 3.36 Å [YAs₆ octahedron]", "Cu1": "6 Cu at 2.55 Å and 6 As at 2.89 Å", "Cu2": "4 As (3 at 2.46 and 1 at 2.63 Å), 3 Cu at 2.55 Å and 3 Y at 3.36 Å [CuAs₄ tetrahedron, angles 106 to 112°; 3 more Cu at 3.05 Å]", "As": "7 Cu (3 at 2.46, 1 at 2.63 and 3 at 2.89 Å) and 3 Y at 2.91 Å"}, "lowest_mixture_of_other_formulas": [{"formula": "YCuAs2", "space_group": "P4/nmm", "share_of_atoms": 0.667, "formation_energy_eV_per_atom": -0.933, "structure_is_from": "the Materials Project"}, {"formula": "Cu", "share_of_atoms": 0.333}], "energy_above_that_mixture_meV_per_atom": 65}, "structure": {"cell": {"a": 4.09, "c": 6.714}, "sites": [["Y", "1a", 0, 0, 0], ["Cu", "1b", 0, 0, 0.5], ["Cu", "2d", "1/3", "2/3", 0.3558], ["As", "2d", "1/3", "2/3", 0.7471]], "relaxed_in": "r²SCAN", "before_relaxation": {"source": "a calculated one from the Open Quantum Materials Database", "space_group": "P-3m1", "cell": {"a": 4.135, "c": 6.669}, "sites": [["Y", "1a", 0, 0, 0], ["Cu", "1b", 0, 0, 0.5], ["Cu", "2d", "1/3", "2/3", 0.3519], ["As", "2d", "1/3", "2/3", 0.7487]]}}, "notes_on_the_results": {"notes": ["Through its 6 As, Y shares faces with 2 Cu, edges with 6 Y and 6 Cu, and corners with 24 Cu. Through its 6 As, Cu1 shares faces with 2 Y and 6 Cu, edges with 6 Cu, and corners with 12 Y and 6 Cu (Cu–As–Cu 129°). Through its 4 As, Cu2 shares faces with 3 Cu, edges with 3 Y and 3 Cu, and corners with 6 Y and 9 Cu (Cu–As–Cu 112 to 129°).", "No lower state came from starting with parallel spins.", "It has no gap, as the valence and conduction bands overlap, by at least 0.28 eV."]}, "run_times": {"relaxation_and_ground_state": ["The learned potential PET-MAD, first guess at the structure, which DFT may not use (6 atoms): 10 s on 4 vCPUs (Intel Xeon).", "r²SCAN single point, 5 runs (6 atoms): from 5 s (450 k-points, light settings) to 7 s (1,125 k-points) on 4 vCPUs (AMD EPYC), summing to 31 s.", "r²SCAN relaxation (6 atoms, 450 k-points, 7 steps): 10 s on 4 vCPUs (AMD EPYC).", "r²SCAN single point with band energies, 2 runs (6 atoms, 576 k-points): 6 s (bands at 26 k-points) and 11 s (bands at 274 k-points) on 4 vCPUs (AMD EPYC).", "r²SCAN single point with band energies (6 atoms, 576 k-points, bands at 915 k-points): 13 s on 16 vCPUs (AMD EPYC).", "Together these used 8.0 vCPU-minutes."]}}